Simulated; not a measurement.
{"formula": "CaCuGe3", "space_group": "P2/m", "property": "electric field gradients and quadrupole couplings", "method": {"name": "r²SCAN", "program": "dft", "known_error": "In our tests on 74 crystals, 83 quadrupole couplings of various elements lay typically 10% from the measured ones, and within 25% four times in five, though small ones can be far off."}, "notes": ["The gradients are for atoms at rest. Vzz is the tensor's principal value of largest size. A coupling is the size of eQVzz/h, for the isotope's tabulated quadrupole moment Q (Stone, IAEA, INDC(NDS)-0833, 2021). A site's number counts its element's sites in the structure's order."], "caution": "Some of these results are doubtful; see the notes after them.", "structure": {"cell": {"a": 4.21, "b": 4.181, "c": 11.128, "beta": 100.97}, "sites": [["Ca", "2m", 0.1704, 0, 0.3364], ["Cu", "2n", 0.4252, 0.5, 0.7783], ["Ge", "2m", 0.3757, 0, 0.8905], ["Ge", "2n", 0.0337, 0.5, 0.1125], ["Ge", "2n", 0.2823, 0.5, 0.5623]], "relaxed_in": "r²SCAN", "starting_structure": "a calculated one from the Alexandria database"}, "values": {"sites": {"Ca": {"Vzz_1e21_V_per_m2": -0.43, "asymmetry": 0.68, "isotope": "43Ca", "quadrupole_coupling_size_MHz": 0.424, "highest_NQR_line_MHz": 0.086}, "Cu": {"Vzz_1e21_V_per_m2": -2.28, "asymmetry": 0.1, "Vzz_axis": "towards a neighbouring Ge", "isotope": "63Cu", "quadrupole_coupling_size_MHz": 12.1, "highest_NQR_line_MHz": 6.08}, "Ge1": {"Vzz_1e21_V_per_m2": -5.64, "asymmetry": 0.48, "isotope": "73Ge", "quadrupole_coupling_size_MHz": 26.7, "highest_NQR_line_MHz": 4.37}, "Ge2": {"Vzz_1e21_V_per_m2": -7.27, "asymmetry": 0.76, "isotope": "73Ge", "quadrupole_coupling_size_MHz": 34.5, "highest_NQR_line_MHz": 5.46}, "Ge3": {"Vzz_1e21_V_per_m2": 9.1, "asymmetry": 0.12, "isotope": "73Ge", "quadrupole_coupling_size_MHz": 43.1, "highest_NQR_line_MHz": 7.18}}}, "ground_state": {"method": "r²SCAN", "program": "dft", "energy_above_hull_meV_per_atom": 61, "magnetic_order": "none"}, "notes_on_the_results": {"notes": ["By Löwdin's projections, Cu's d orbitals hold 9.69 electrons, and dxy + dx²−y² − (dxz + dyz)/2 − dz² is −0.01, with z along the axis of Vzz. These counts move charge from anions to cations, so they compare only between sites with like neighbours, and to about 0.03 electron. A positive imbalance makes Vzz more positive, but uneven p orbitals, which aren't counted, often outweigh it.", "At Ca, Ge1, Ge2 and Ge3, a coarser mesh of k-points may change the gradient by up to a quarter, or by 0.04 × 10²¹ V/m² where it is small."]}, "run_times": {"this_property": ["r²SCAN single point with electric field gradients, 2 runs (10 atoms): 20 s (1,040 k-points) and 39 s (2,112 k-points) on 16 vCPUs (AMD EPYC).", "r²SCAN single point (10 atoms, 480 k-points): 17 s on 16 vCPUs (AMD EPYC).", "Together these used 20 vCPU-minutes."]}}